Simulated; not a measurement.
{"formula": "Mg6Rh5Sn", "space_group": "Immm", "property": "optical response and colour of a metal", "method": {"name": "r²SCAN", "program": "dft", "known_error": "In our tests on 21 metals, its reflectance near 633 nm missed the measured one by 4 percentage points in the median, but by 19 to 28 in copper, TiN and AuAl₂, and in an earlier test by 38 in VN."}, "notes": ["The spectrum is that of independent particles, without local fields or spin–orbit coupling. The free electrons' damping isn't calculated, but taken as 0.1 eV. The transitions between bands are smeared by 0.1 eV, and their lifetimes, which would smooth peaks and dips, are left out.", "A reflectance is a flat surface's at normal incidence, and the colour is that of its mirror reflection in daylight. They and ε are means over polarisations. The film is free-standing and has that mean ε, and the sunlight is AM1.5G. The sphere is far smaller than the wavelength, and a value for a range is a mean over photon energy.", "The lowest plasmon is taken as the first energy at which ε₁ rises through zero with an ε₂ under 2, or under 5 if that zero is sharp. The strongest peak of energy loss can lie far higher. Over 8 eV ε₁ often grazes zero, so the plasmon can be many eV wide, and another zero could have counted. Its energy hasn't been tested against measurement."], "structure": {"cell": {"a": 4.397, "b": 6.547, "c": 13.002}, "sites": [["Mg", "4g", 0, 0.2145, 0], ["Mg", "8l", 0, 0.2702, 0.3237], ["Rh", "2b", 0, 0.5, 0.5], ["Rh", "4i", 0, 0, 0.1715], ["Rh", "4j", 0.5, 0, 0.3506], ["Sn", "2c", 0.5, 0.5, 0]], "relaxed_in": "r²SCAN", "starting_structure": "a calculated one from the Alexandria database"}, "values": {"unscreened_plasma_energy_of_free_electrons_eV": 4.07, "least_unscreened_plasma_energy_over_polarisations_eV": 3.71, "polarisation_of_plasmon_and_onset": "along a", "lowest_plasmon_eV": 15.04, "interband_onset_eV": null, "reflectance_percent": {"450 nm": 51, "550 nm": 64, "633 nm": 68, "650 nm": 68}, "permittivity_at_633_nm": {"ε1": -12, "ε2": 17}, "interband_ε2": {"0.5 eV": 64, "0.75 eV": 48, "1 eV": 45, "1.25 eV": 40, "1.5 eV": 29, "2 eV": 16, "3 eV": 8.0, "5 eV": 5.9}, "plasmonic_quality_−ε1/ε2_at_633_nm": 0.66, "colour_CIELAB": {"L*": 84, "a*": -1, "b*": 11, "C*": 11}, "sunlight_absorbed_by_an_opaque_piece_percent": 35, "daylight_through_a_10_nm_film_percent": 30, "width_of_hyperbolic_range_eV": 0.0, "absorption_of_a_small_sphere_in_water_um2_per_um3": {"400 to 700 nm": 24, "700 to 1350 nm": 4.0}, "mean_interband_ε2_from_800_to_2500_nm": 44}, "ground_state": {"method": "r²SCAN", "program": "dft", "energy_above_hull_meV_per_atom": 68, "magnetic_order": "none"}, "notes_on_the_results": {"notes": ["The free electrons' plasma energy is 4.07 eV (4.3 along a, 4.2 along b and 3.7 along c). The plasmon is given for light polarised along a, where the crystal conducts best. That polarisation's ε₁ first rises through zero at 3.65 eV, but with an ε₂ of 6.3 that is too damped to count as a plasmon. The lowest zero that is sharp, or has little loss, is the plasmon at 15.04 eV.", "Up to 8 eV, the mean ε₂ of the transitions between bands has a local peak of 9.1 at 4.4 eV. For light polarised along a, the ε₂ of the transitions between bands is already over 1 at 0.3 eV, the lowest energy that is looked at, so no onset is given. A clear window, in which it stays under 1 just above the plasmon, is looked for only where the plasmon lies under 5 eV.", "At 633 nm, depending on the polarisation, it reflects 66% along a, 71% along b and 65% along c, a contrast of 6 points.", "The absorption of a small sphere of it in water has no strong, clear peak between 0.5 and 5 eV, but rises to 90 μm² per μm³ by 5 eV. The sphere's plasmon needs ε₁ near −3.5 and a small ε₂.", "From 6.84 eV to 7.36 eV, ε₁ is negative for one polarisation and positive for another, and that is the widest of several such stretches. But to count as hyperbolic it has to be larger in size than ε₂ in both, and no such range is 0.05 eV wide. Within that stretch it comes nearest at 6.95 eV, where ε is −0.25 + 3.7i along a, −0.10 + 3.5i along b and 0.24 + 3.6i along c."]}, "run_times": {"this_property": ["r²SCAN single point with independent-particle optics (12 atoms, 320 k-points, 160-point k-mesh for the optics, 163 bands, k·p interpolation between the k-points): 3.2 min on 4 vCPUs (Intel Xeon)."]}}